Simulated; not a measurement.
{"formula": "Zr2Co12Si7", "space_group": "P-6", "property": "magnetic ground state among collinear orders", "method": {"name": "r²SCAN", "program": "dft", "known_error": "On metals of V to Ni other than oxides and halides in our tests, it told rightly whether a magnet has a net moment or is an antiferromagnet in 82 of 96, made strong magnets' net moments 14% too large on average, and gave moments to 13 of 22 that have no magnetic order. Its competing phases and elements may have used any of our builds. Put on one zero, their energies agreed within 0.13 meV per atom in nine of ten, but about one magnetic run in fifty ended in another state."}, "notes": ["The moments are spins alone, and a site's is that within a sphere whose radius is about 0.4 of its atom's shortest bond.", "A label such as Co1 counts that element's sites, in the structure's order.", "r²SCAN puts the magnetic metals Cr, Fe and Co too low in energy beside many of their compounds, so one that has been made can seem unstable, most of all where that element is among its competing phases.", "Plain r²SCAN's moments in the antiferromagnetic metals that we tested were about right where the measured ones are large, but 1 to 2 μB too high where those are about 2 μB or less. Plain r²SCAN also gives moments, small or large, to many metals that have no magnetic order."], "caution": "Some of these results are doubtful; see the notes after them.", "values": {"magnetic_order": "antiferromagnetic", "kind_of_order_is_decided_in_this_method": false, "net_moment_μB_per_formula_unit": 0.0, "site_moments_μB": {"Co1": [0.78, -0.78, 0.75, -0.75, 0.65, -0.65], "Co2": [0.6, -0.6, 0.55, -0.55], "Co3": [0.32, -0.32, 0.18, -0.18, 0.14, -0.14], "Co4": [1.28, -1.28, 1.23, -1.23], "Si1": [0.05, -0.05]}, "list_of_orders": [{"order": "the ground state's order (spins opposed in none of the Co2–Co4 pairs at 2.65 Å, none of the Co4–Co4 pairs at 3.60 Å and 2/3 of the Co1–Co2 pairs at 3.66 Å)", "energy_meV_per_magnetic_atom": -1.4}, {"order": "parallel spins", "energy_meV_per_magnetic_atom": 0}, {"order": "spins opposed in half of the Co2–Co4 pairs at 2.65 Å, all of the Co4–Co4 pairs at 3.60 Å and 2/3 of the Co1–Co2 pairs at 3.66 Å", "energy_meV_per_magnetic_atom": 17.8}]}, "structure": {"cell": {"a": 8.957, "c": 3.605}, "sites": [["Zr", "1a", 0, 0, 0], ["Zr", "1d", "1/3", "2/3", 0.5], ["Co", "3j", 0.1018, 0.39, 0], ["Co", "3j", 0.3864, 0.2066, 0], ["Co", "3k", 0.0482, 0.7656, 0.5], ["Co", "3k", 0.5516, 0.1193, 0.5], ["Si", "1e", "2/3", "1/3", 0], ["Si", "3j", 0.0712, 0.6218, 0], ["Si", "3k", 0.2614, 0.0409, 0.5]], "relaxed_in": "r²SCAN", "starting_structure": "a calculated one from the Alexandria database"}, "ground_state": {"method": "r²SCAN", "program": "dft", "energy_above_hull_meV_per_atom": 9}, "notes_on_the_results": {"notes": ["By their coarse meshes of k-points, the list's energies can be several meV off.", "The magnetic order is undecided, since the lowest states are too close to rank with confidence. One of them has a net moment of 5.5 μB per formula unit, and the values are for another. Spins are parallel out to 3.60 Å, and opposed in 2/3 of the Co1–Co2 pairs at 3.66 Å and in none of the Co2–Co2 pairs at 3.77 Å. That leaves out the Co atoms with smaller moments.", "This is the lowest state found from 16 collinear starts. The list's distances and energies, per magnetic atom, are from rougher runs with fewer k-points, on the structure relaxed from parallel spins. With the two compared states relaxed and with the full k-points, this state lies 2.0 meV per magnetic atom below parallel spins. The list leaves out further states, from +18.9 up. The atoms that count as magnetic here are 3/4 of the Co."]}}